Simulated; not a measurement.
{"formula": "Fe4Ni5Zn", "space_group": "Pmmm", "property": "magnetic ground state among collinear orders", "method": {"name": "r²SCAN", "program": "dft", "known_error": "On metals of V to Ni other than oxides and halides in our tests, it told rightly whether a magnet has a net moment or is an antiferromagnet in 82 of 96, made strong magnets' net moments 14% too large on average, and gave moments to 13 of 22 that have no magnetic order. Its competing phases and elements may have used any of our builds. Put on one zero, their energies agreed within 0.13 meV per atom in nine of ten, but about one magnetic run in fifty ended in another state."}, "notes": ["The moments are spins alone, and a site's is that within a sphere whose radius is about 0.4 of its atom's shortest bond.", "A label such as Fe1 counts that element's sites, in the structure's order.", "Moments that are too large can reverse the polarisation's sign, as they do in iron.", "r²SCAN puts the magnetic metals Cr, Fe and Co too low in energy beside many of their compounds, so one that has been made can seem unstable, most of all where that element is among its competing phases.", "In our tests r²SCAN made most magnetic metals' net moments too large, a few by over half. A weak moment can be several times too large, and even a large one may not be real."], "caution": "Some of these results are doubtful; see the notes after them.", "structure": {"cell": {"a": 2.535, "b": 3.495, "c": 12.736}, "sites": [["Fe", "2q", 0, 0, 0.0967], ["Fe", "2q", 0, 0, 0.2957], ["Ni", "1f", 0.5, 0.5, 0], ["Ni", "2t", 0.5, 0.5, 0.1976], ["Ni", "2t", 0.5, 0.5, 0.3973], ["Zn", "1c", 0, 0, 0.5]], "relaxed_in": "r²SCAN", "starting_structure": "a calculated one from the Alexandria database"}, "values": {"magnetic_order": "ferromagnetic", "kind_of_order_is_decided_in_this_method": false, "net_moment_μB_per_formula_unit": 14.48, "magnetisation_T": 1.5, "site_moments_μB": {"Fe1": 2.92, "Fe2": 3.02, "Ni1": 0.78, "Ni2": 0.77, "Ni3": 0.54, "Zn": -0.04}, "spin_polarisation_at_fermi_level_percent": -47, "list_of_orders": [{"order": "parallel spins", "energy_meV_per_magnetic_atom": 0}, {"order": "spins opposed in none of the Fe1–Fe1 pairs at 2.46 Å, none of the Fe1–Fe2 pairs at 2.53 Å, none of the Fe1–Fe1 pairs at 2.54 Å and all of the Fe2–Fe2 pairs at 5.21 Å", "energy_meV_per_magnetic_atom": 4.4}, {"order": "spins opposed in all of the Fe1–Fe1 pairs at 2.46 Å, none of the Fe1–Fe2 pairs at 2.53 Å, none of the Fe1–Fe1 pairs at 2.54 Å and none of the Fe2–Fe2 pairs at 5.21 Å", "energy_meV_per_magnetic_atom": 55}]}, "ground_state": {"method": "r²SCAN", "program": "dft", "energy_above_hull_meV_per_atom": 20}, "notes_on_the_results": {"notes": ["By their coarse meshes of k-points, the list's energies can be several meV off.", "The polarisation is averaged over about 0.1 eV, and is negative since it favours the minority spin.", "The magnetic order is undecided, since the lowest states are too close to rank with confidence. One of them has opposed spins and no net moment, and the values are for another.", "This is the lowest state found from 35 collinear starts. The list's distances and energies, per Fe or Ni atom, are from rougher runs with fewer k-points, on the structure relaxed from parallel spins. With the two compared states relaxed and with the full k-points, the best other state lies 3.3 meV per Fe or Ni atom higher. The list leaves out further states, from +57 up."]}}